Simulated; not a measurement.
{"formula": "GaSe", "space_group": "R3m", "property": "point defect", "of": {"defect": "Cl on Se's site", "site": ["Se", "3a", 0, 0, 0.4823]}, "method": {"name": "HSE06 supercell at one k-point, with the atoms relaxed from where r²SCAN+rVV10 left them after a search in PBEsol, and corrected for its size, with r²SCAN+rVV10's changes of energy in a larger supercell of 128 atoms", "program": "VASP 6.6.1, with our DFT code for the band gap and the permittivities, and pydefect 0.10.1 for the correction", "known_error": "Twenty donors' levels were 0.13 eV from measured ones on average, but the eight deeper than 0.1 eV were 0.3 off and the worst 1.2; those tests had no larger supercell and no relaxation in the hybrid."}, "notes": ["Only the nearest neighbours are listed, so longer bonds may be left out. An element's sites are numbered in the order in which the structure lists them.", "The remaining notes are on the crystal's structure and ground state.", "The gap in r²SCAN+rVV10 is typically 20 to 30% too narrow, by our tests."], "structure": {"cell": {"a": 3.755, "c": 24.09}, "sites": [["Ga", "3a", 0, 0, 0], ["Ga", "3a", 0, 0, 0.1009], ["Se", "3a", 0, 0, 0.2853], ["Se", "3a", 0, 0, 0.4823]], "relaxed_in": "r²SCAN+rVV10", "starting_structure": "a calculated one from the Materials Project"}, "values": {"host_band_gap_eV": 1.83, "stable_charges": [1, -1], "transition_levels": [{"charges": "+1/-1", "above_valence_band_eV": 1.25, "below_conduction_band_eV": 0.58}]}, "ground_state": {"method": "r²SCAN+rVV10", "program": "our DFT code", "energy_above_hull_meV_per_atom": 0, "magnetic_order": "none"}, "notes_on_the_results": {"notes": ["Charges from +1 to −3 were calculated, in a supercell of 48 atoms whose images lie 11.2 Å apart. There, at one mean-value k-point, away from Γ, VASP relaxed 25 defect structures with PBEsol, and then, with r²SCAN+rVV10, the best at each charge that the defect held. A relaxation stops, often at its first step in the second functional, once it is predicted to gain under 4 meV more in the first or 8 meV in the second, and that gain is counted. One that runs out of steps may have up to 50 meV left. The size correction (after Kumagai and Oba) uses a static permittivity of 6.1 to 10.4 by axis. Each of two sites of Se had its own search through the charges. The numbers here are for the site Se2, on which the defect costs least in r²SCAN+rVV10, to within 0.05 eV, at a charge of −1.", "VASP then relaxed the perfect cell and five of the defect's structures in HSE06, on the same lattice but without dispersion forces. The perfect cell's atoms moved by up to 0.02 Å, which gained 0.01 eV, and the defect's structures were given the same moves beforehand. The valence-band top is the perfect cell's highest level, moved by r²SCAN's step from its k-point to the true top. The gap of 1.83 eV is HSE06's by our DFT code on r²SCAN's structure, less the 0.01 eV by which relaxing narrowed it at the cell's k-point.", "With r²SCAN+rVV10, VASP also relaxed the states that are stable or nearly so in a larger supercell, of 128 atoms whose images lie 15.0 Å apart, and corrected them likewise. That changed their energies by +0.03 eV at +1, 0.00 eV at 0, +0.03 eV at −1, +0.13 eV at −2 and +0.12 eV at −3. HSE06 wasn't run in that cell, and its energies at those charges are given the same changes.", "As the Fermi level rises through the gap, the defect's charge goes from +1 to −1. (+1/−1) lies 1.25 eV above the valence-band top and 0.58 eV below the conduction-band bottom. It takes more than one electron at once (negative U), and there the charge 0 lies 0.18 eV higher.", "Counting from the valence-band top, the study from r²SCAN+rVV10's energies, in HSE06's gap of 1.84 eV on r²SCAN's structure, has (+1/−1) at 1.14 eV.", "At a charge of +1, it has 3 Ga at 2.53 Å, where Se had 3 Ga at 2.45 Å, and lies 0.3 Å off the site. At a charge of −1, it has 2 Ga at 2.34 to 2.42 Å, where Se had 3 Ga at 2.45 Å, and lies 0.9 Å off the site, and one Ga atom has moved 1.1 Å off its site.", "At a charge of −3 it can rearrange, but the best such structure that was found misses being stable by 0.41 eV where it comes nearest: it has 1 Ga at 2.25 Å, where Se had 3 Ga at 2.45 Å, and lies 1.2 Å off the site, and one Ga atom has moved 1.7 Å towards the defect's site.", "The defect's own relaxation in HSE06 gained 0.01 eV at +1, 0.02 eV at 0, 0.02 eV at −1, 0.03 eV at −2 and 0.03 eV at −3.", "The following capture's numbers are only for information, and aren't settled, since one of its two states isn't counted as stable. At a charge of −1 the defect can capture a hole from the valence-band top, which frees 1.07 eV. The atoms then move, by 11.6 amu^½ Å in mass-weighted distance, and give 0.78 eV to phonons, so the emission peaks at 0.29 eV. Of that relaxation, 0.05 eV is the correction for the cell's size, mostly for the ions' polarisation beyond it. The motion and its forces are only those within the cell. By the forces that set off that motion, the phonons' mean energy is 11 meV, and so the Huang–Rhys factor is 70. That makes the band 0.22 eV wide at half its height in the cold, and 0.48 eV at 300 K. The two states' parabolas cross 0.03 eV up, which is the classical barrier to capture without light. Any error in HSE06's gap passes into these energies. This capture is at the level (0/−1), 1.07 eV above the valence-band top and 0.76 eV below the conduction-band bottom. That isn't among the levels above, since the state at a charge of 0 misses being stable by 0.18 eV where it comes nearest. In that state, with one unpaired electron and 43% of the atoms' spin on one Ga, it has 2 Ga at 2.41 Å, where Se had 3 Ga at 2.45 Å, and lies 0.5 Å off the site.", "The levels on the other site are only for information, and are from r²SCAN+rVV10's energies in the first supercell, counted from HSE06's valence-band top. On Se1 it costs as much in mid-gap, and has (+1/−1) at 1.20 eV."]}, "run_times": {"this_property": ["Our DFT code, r²SCAN single point, 2 runs (4 atoms): 5 s (100 k-points) and 12 s (400 k-points) on 4 vCPUs.", "Our DFT code, r²SCAN single point with band energies, 4 runs (4 atoms): from 7 s (100 k-points, bands at 25 k-points) to 11 s (100 k-points, bands at 80 k-points) on 4 vCPUs, summing to 36 s.", "Our DFT code, HSE06 single point with band energies (4 atoms, 196 k-points, bands at 2 k-points): 23 s on 16 vCPUs (AMD EPYC).", "Our DFT code, r²SCAN DFPT Γ-point phonons, permittivity and Born charges with their ground state (4 atoms, 256 k-points, 864-point k-mesh for the density and further k-points of its own for the field's response): 31 s on 16 vCPUs (AMD EPYC).", "pydefect, finite-size charge corrections, 34 runs: 2 to 4 s each on 4 vCPUs, summing to 89 s.", "Its runs, timed or not, include those on the perfect crystal, and the semilocal search for the defect's structures."]}}